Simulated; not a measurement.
{"formula": "InSiTe3", "space_group": "P-31m", "property": "point defect", "of": {"defect": "interstitial H"}, "method": {"name": "r²SCAN+rVV10 supercell at one k-point, searched from several starting structures in PBEsol, corrected for its size, and set against HSE06's band edges", "program": "VASP 6.6.1, with our DFT code for the band edges and the permittivity, and pydefect 0.10.1 for the correction", "known_error": "Hydrogen's levels were 0.07 eV from measured ones on average in eight semiconductors; formation energies were 0.5 eV off for Schottky and Frenkel pairs, nearly all in halides, and a like calculation of neutral oxygen vacancies was 0.8 eV off."}, "notes": ["Charges from +1 to −1 were calculated, in a supercell of 50 atoms whose images lie 10.1 Å apart. There, at one mean-value k-point, away from Γ, VASP relaxed twelve defect structures with PBEsol, and then, with r²SCAN+rVV10, the best at each charge that the defect held. A relaxation stops, often at its first step in the second functional, once it is predicted to gain under 4 meV more in the first or 8 meV in the second, and that gain is counted. One that runs out of steps may have up to 50 meV left. The size correction (after Kumagai and Oba) uses a static permittivity of 9 to 21 by axis.", "H₂ is taken as no richer than at 1000 K and 1 bar, and all else is at 0 K.", "Only its likeliest places were calculated, so a lower one may have been missed. Only the nearest neighbours are listed, so longer bonds may be left out.", "The remaining notes are on the crystal's structure and ground state.", "Without spin–orbit coupling, a narrow gap in r²SCAN+rVV10 of a compound of Sb, Te, Hg or Tl can be too wide as well as too narrow.", "With spin–orbit coupling a gap in r²SCAN+rVV10 is usually too narrow, so it needn't be nearer the real one than the gap without."], "structure": {"cell": {"a": 7.076, "c": 7.212}, "sites": [["In", "2c", "1/3", "2/3", 0], ["Si", "2e", 0, 0, 0.1602], ["Te", "6k", 0.3389, 0, 0.2627]], "relaxed_in": "r²SCAN+rVV10", "starting_structure": "a calculated one from the Materials Project"}, "values": {"host_band_gap_eV": 0.95, "stable_charges": [1, -1], "transition_levels": [{"charges": "+1/-1", "above_valence_band_eV": 0.81, "below_conduction_band_eV": 0.15}], "formation_energy_with_fermi_level_at_valence_band_top_eV": {"+1": 0.91, "-1": 2.52}, "formation_energy_with_fermi_level_in_mid_gap_eV": 1.38, "growth_for_these_energies": {"favours_the_defect": "most", "chemical_potentials_from_elements_at_0_K_eV": {"H": -0.71}, "in_equilibrium_with": ["H₂ gas at 1000 K and 1 bar"]}}, "ground_state": {"method": "r²SCAN+rVV10", "program": "our DFT code", "energy_above_hull_meV_per_atom": 0, "magnetic_order": "none"}, "notes_on_the_results": {"notes": ["Aligned by the mean electrostatic potential, HSE06's valence-band top lies 0.20 eV below r²SCAN+rVV10's, and its conduction-band bottom 0.11 eV above r²SCAN+rVV10's, whose gap is 0.64 eV with the supercell's settings. These values leave out spin–orbit coupling, which narrows the ground state's gap by 0.10 eV. Unless it is said below, a deep level stays put while those edges move, so its depth changes by that edge's shift.", "The level (+1/−1) takes more than one electron at once (negative U), and there the charge 0 lies 0.13 eV higher by a hydrogen-like estimate.", "At a charge of +1, it has 1 Te at 1.70 Å. At a charge of −1, it has 1 Si at 1.49 Å."]}, "run_times": {"this_property": ["Our DFT code, r²SCAN single point, 2 runs (10 atoms): 5 s (4×4×4 k-mesh) and 7 s (150 k-points) on 4 vCPUs (AMD EPYC).", "Our DFT code, r²SCAN single point with band energies (10 atoms, 81 k-points, bands at 66 k-points): 5 s on 16 vCPUs (AMD EPYC).", "Our DFT code, r²SCAN single point with band energies, 4 runs (10 atoms): from 6 s (4×4×4 k-mesh, bands at 4 k-points) to 8 s (81 k-points, bands at 33 k-points) on 4 vCPUs (AMD EPYC), summing to 29 s.", "Our DFT code, HSE06 single point with band energies (10 atoms, 4×4×4 k-mesh, bands at 3 k-points): 86 s on 16 vCPUs (AMD EPYC).", "Our DFT code, r²SCAN DFPT Γ-point phonons, permittivity and Born charges with their ground state (10 atoms, 81 k-points, 192-point k-mesh for the density and further k-points of its own for the field's response): 76 s on 16 vCPUs (AMD EPYC).", "pydefect, finite-size charge corrections, 12 runs: 3 s each on 4 vCPUs (AMD EPYC), summing to 36 s.", "Its runs, timed or not, include those on the perfect crystal, and any on an element, but not those behind its hull of competing phases."]}}